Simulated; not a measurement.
{"film": "Rh", "face": "Rh(111)", "precursor": "Rh(acac)(cod)", "co_reactants": ["O2", "H2"], "abbreviations": {"Hacac": "acetylacetone (enol), C5H8O2", "acac": "acetylacetonate, C5H7O2", "cod": "1,5-cyclooctadiene, C8H12"}, "about": "A calculated cycle of thermal atomic layer deposition (ALD), in growth on one face of the film itself, so it says nothing of nucleation on another material. Its values are calculated, and use a measurement only where they say so. The precursor and the process may never have been tried, and volatility wasn't calculated. * marks an adsorbed species, (g) a gas and (s) a solid. Formulas show which atoms are joined, and no multiple bonds.", "caveat": "In rev-vdW-DF2's tests of this slab with Cl, CO and an adatom, a finer k-mesh than the energies' moved an energy of adsorption by up to 0.01 eV (0.6%), a wider cell (where the site was the same) by 0.04 eV (2.1%), and more held layers by 0.06 eV (3.0%), where the percentages are of those energies' mean size. The clean slab has no moment in rev-vdW-DF2, but r²SCAN+rVV10 has a magnetic state that is 3 meV an atom lower, which isn't used.", "series": ["Thermal ALD on Rh(111) with O2 and then H2, in which the metal's precursor changes", "Thermal ALD on Rh(111) from Rh(acac)(cod), in which the co-reactant changes", "Thermal ALD from Rh(acac)(cod) and O2 and then H2, in which the film or its face changes"], "conditions": "Rh(acac)(cod) at 10 Pa for 2 s, then O2 at 100 Pa for 10 s, then H2 at 100 Pa for 10 s, each followed by 5 s in vacuum.", "method": {"slab": "The slab was cut from the crystal at rev-vdW-DF2's lattice (a = 3.811 Å), and is 6.6 Å thick, with its lowest 50% of atoms held.", "dft": "Plane-wave PAW DFT in our DFT code. Each adsorbed fragment and each step was calculated alone on a slab about 11 to 14 Å wide. Learned potentials proposed poses and paths, and rev-vdW-DF2 gave the structures and the adsorbates' harmonic vibrations. r²SCAN+rVV10, optB88-vdW and RPBE are single points on those. optB88-vdW is close kin to rev-vdW-DF2, so their agreement shows little. RPBE has no dispersion, and can leave a molecule unbound on those structures, which acts as a false barrier to its landing, so its kinetics means little for bulky precursors.", "network": "The steps were listed by rule: the loss of each ligand, the scissions of small fragments, chosen transfers of H and of ligands, and the ways to volatile products. A step outside that list may be faster. A metal complex or silane that any of our cycles doses is taken only in the pose in which it lands, even where a step makes it on the face. Some have a form that is lower by 0.2 to about 2 eV, so such a step can be far too slow. A larger ligand breaks down only by the one or two routes that a rough search with the learned potential PET-MAD found easiest, and takes H in one order. That choice matters: for one Ru precursor, adding other cycles' carbon fragments cut the growth 7 to 600 times, and the precursor's own deposition thousands of times.", "rates": "Harmonic transition-state theory, on the adsorbates' own modes less a saddle's lowest, with those under 50 cm⁻¹ raised to that, and ideal gases with their full entropy. There's no tunnelling, and equivalent paths count once. Diffusion and a molecule's landing in its adsorbed state are assumed to have no barrier. An atom joins or leaves a solid, with no barrier, as a bare adatom. On a flat face a lone one usually lies well above the solid, so the last ligand may leave more easily at a real step or island. A metal atom can also do so with one of the face's O, as at a kink, and in a further run with one halogen. Either can give etching, which may or may not be real. Where DFT's layers of a compound film's own elements, or of Al or Zn, gather into islands, atoms also pass straight between those and the solids, which can speed etching as well as growth, though a step's values are a lone adatom's. Other atoms first have to leave theirs.", "simulation": "Our own mean-field rate equations, with 15 sites a nm² and nothing fitted to measurements, ran from the clean face for up to 100 cycles. Residues can go on building up for thousands, so even a growth that isn't marked as still changing may later fall, or stop. By-products never return, one with a metal, Si or B but no C or H leaves no faster than its vapour pressure in that functional allows (where it isn't also a reactant, and the calculated solids and 100 Pa of O2 can make it up; RPBE's is often many powers of ten above the others', and can give false etching), and the face keeps its structure. In a cycle, residues stay on top and block the face, and a solid that their chemical potentials favour is only noted. The precursor was also run by itself, on the steps that all its cycles on this face share, and once more with its metal's carbides, nitrides, oxides and phosphides free to grow and one atomic layer of the film within reach. Any carbon of its own can also become graphite, with no barrier, in a third such run, and in no other. In those three its own O, and its N except on a nitride, are crowded as its other fragments are. No other solid has a surface of its own, so the model can miss the growth of an oxide that ends a real window. The cycles ended sooner only where they repeated exactly, or were very slow to integrate. Any others are marked as still changing if their deposit varied by over 5% plus 0.005 atoms a nm² in the last 30, unless they swing. A swing's mean can depend on the time steps. Bare foreign adatoms that are under 1e-20 a site name no solid, unless the face also holds islands of them, or bare carbon chains.", "crowding": "A fragment's binding weakens as in DFT's layers of it, or of one with the same two or more atoms other than H, and steeply beyond the densest, which a small cell can make too sharp for a large ligand. Any other, and NH3, is raised by the layer's spreading pressure times its van der Waals footprint, and if it's volatile by at most its binding. Any attraction in DFT's layers is left out, unless single atoms gather into islands. A gas with a calculated vapour pressure counts as volatile above 1e-4 Pa, a sharp switch that can itself start or stop the growth. Only this cycle's own layers lend their curves, so another cycle on this face may crowd the same fragment differently. A molecule that may lie on top of the layer takes almost no room, so one that evaporates slowly can pile up past a layer. A metal complex's saddle is raised as its reactants are, and any other by the mean of its two sides. There are no hydrogen bonds between unlike species, so NH3 and H2O are hindered too much. In 5678 of our rev-vdW-DF2 calculations of a fragment or a saddle in a layer of another, made after this rule was chosen, the mean rise was 0.52 eV, and 0.80 eV by this rule, whose mean error was 0.50 eV (77% of the rises' mean size). 40% of those layers were of O, CO, Cl or F, and 75% on pure metals. A full layer can jam, since a step's products need their whole size in it, which can give a false lack of growth. Growth can be very sensitive to those sizes: making one residue 7% smaller cut one cycle's a hundredfold, and giving fragments that differ only in H their own sizes, in place of one, moved some onsets by over 200 K, in several functionals alike. The model also assumes that H crowds only H, that bare metal atoms crowd only each other, that a co-reactant's own O, N, halogen, Si, B, Al or Zn species crowd only each other (but for O beside a halide or oxide precursor), and that all the rest crowd each other. In DFT's layers those groups do crowd each other. The assumption stands in for a real layer's defects and for reactions on top of it, so the groups' amounts can add up to more than a real face holds. One further run has a single group. Where a layer was calculated in two cells, and its lone fragment binds more strongly in the wider one than in the narrower, that gain counts as part of the crowding here, also for the fragments that take its curve, and so isn't in the printed steps."}, "checks_against_measurements": ["This model missed our pass mark against published processes (70% of each outcome right, and temperatures within 50 K, better than guessing their median and 75% in order). So did an earlier version, whose cases guided its changes. It ran at its own doses, on flat faces, and is fitted to no case, but wasn't built blind to any. Growth counted, self-limited or not, at any temperature that the paper tried, unless one foreign solid stayed favoured. The figures are rev-vdW-DF2's. Its new cases are too few for a pass. Of 6 processes that grew the metal, it grew it in 3, but all of those are just old cases with one more dose. In 6 that grew an oxide or a nitride, it grew no metal, but nothing else either. For 7 precursors, its temperatures of decomposition were a mean 219 K from the published ones (42% of the absolute temperature; +162 K with its sign), or 120 K (23%; +40 K) if their carbon can become graphite, against 85 K for guessing their median. Many of the published ones are only upper bounds, and one is disputed. On the old cases, which are no test of the changes, it grew the metal in 19 of the 24 that did (RPBE in 4, and rev-vdW-DF2 in 2 if every adsorbate crowds every other), and wrongly in 3 of the 11 that didn't. It was off by 78 K (16%; +58 K) in 18 lowest reported temperatures of growth, against 47 K for guessing, and by 267 K (50%; +255 K) in 8 of decomposition, or 126 K (24%; +37 K) with graphite, against 86 K. Temperatures outside 50 to 650 °C count as those ends, and without graphite 9 of the 15 precursors didn't decompose below 650 °C. Most of the processes that grew the metal burn the ligands of Ru, Rh or Ir, and none confirms the model's growth from a chloride, or of a silicide or an aluminide.", "Against the tabulated enthalpies of 26 whole reactions of 12 precursors (halides, carbonyls and RuO₄), for each molecule of precursor, the mean absolute error was 1.57 eV (47% of the mean size) in rev-vdW-DF2, 1.59 (47%) in r²SCAN+rVV10, 1.94 (57%) in optB88-vdW and 1.76 (52%) in RPBE. Every one was too far uphill in every method, so the methods' spread doesn't show this error. VASP repeated three of them in all but RPBE, and was a further 0.05 to 0.36 eV uphill (2% to 13% of the error). In rev-vdW-DF2, 93 differences between them of over 0.3 eV (5.1 on average) were 15% off, and 95% had the right sign. So rev-vdW-DF2 missed our pass mark (0.5 eV and 15%). For 3 that burn two precursors' ligands, the mean absolute error was 5.53 eV (8.9% of the mean size) in rev-vdW-DF2, 4.46 (7.1%) in r²SCAN+rVV10, 5.67 (9.1%) in optB88-vdW and 4.88 (7.8%) in RPBE. So rev-vdW-DF2 missed our pass mark (the same).", "Against 15 barriers of small molecules on Ru, Rh, Ir and NiAl, derived from measurements (three are those of functionals that match molecular beams, one of them RPBE), the mean absolute error was 0.41 eV (46% of the mean size) in rev-vdW-DF2, 0.50 (55%) in r²SCAN+rVV10, 0.35 (39%) in optB88-vdW and 0.16 (18%) in RPBE. On average rev-vdW-DF2 put the 7 from the gas 0.56 eV (77%) too low, the 5 splittings on the surface 0.29 eV (31%) too low and the 3 recombinations 0.28 eV (22%) too high. In rev-vdW-DF2, 29 differences between them of over 0.2 eV (0.87 on average) were 58% off, and 86% had the right sign. So rev-vdW-DF2 missed our pass mark (0.2 eV and 25%, with differences under 50% off and 85% right in sign). RPBE met it. Trends between faces are barely tested. No measured case had a halogen, a precursor or a large ligand, or was on Mo or a silicide.", "Against 9 binding energies of H, O and small molecules on Ru, Rh and Ir, derived from measurements, the mean absolute error was 0.33 eV (29% of the mean size) in rev-vdW-DF2, 0.49 (43%) in r²SCAN+rVV10, 0.33 (29%) in optB88-vdW and 0.29 (25%) in RPBE. In rev-vdW-DF2, all of them were too strong. RPBE's error is mostly that of NH₃ and two alkanes, which it binds too weakly or not at all. In rev-vdW-DF2, 7 differences between them of over 0.2 eV (0.61 on average) were 25% off, and 100% had the right sign. So rev-vdW-DF2 missed our pass mark (0.2 eV and 25%, with differences under 50% off and 85% right in sign). Trends between faces are barely tested. No measured case had a halogen, a precursor or a large ligand, or was on Mo or a compound."], "this_network": {"fragments": 109, "steps": {"with a saddle": 190, "with an estimated top": 7, "left out for want of a value": 1}, "layers": 12, "left_out": ["CH2* + O* → CH* + OH*"]}, "how_steps_are_given": "Each functional's list is the reaction energy and the barrier (electronic, in eV), and log10 of the rate constant per second at 200, 300 and 400 °C. All are for the bare face, and count from reactants that lie apart, so crowding changes them. A rate is the constant times each reactant's coverage, and a landing's is for one site at its dose's pressure. The bonds and the prefactor are rev-vdW-DF2's, and the prefactor goes with the electronic barrier at 300 °C. The lists of fastest steps rank only scissions, chosen transfers and desorption, and not additions or most other reverse steps, which may be faster.", "cycle": {"simulation": "rev-vdW-DF2's at 275 °C", "outcome": "self-limited growth", "its last cycle's balance for each Rh atom, to two figures, without traces but with side reactions, which an endless supply of gas can make huge": "Rh(acac)(cod)(g) + H2(g) + 16 O2(g) → Rh(s) + 11 CO2(g) + 2 CO(g) + 10 H2O(g)", "route": "One closed route along that cycle's net flows, for one unit of Rh. Others run beside it, so its net reaction needn't be the balance. On balance this route takes up no H2.", "net": {"reaction": "Rh(acac)(cod)(g) + 63/4 O2(g) → Rh(s) + 11 CO2(g) + 2 CO(g) + 19/2 H2O(g)", "electronic energy, and free energy at 200, 300 and 400 °C with each gas at 1 bar, in eV": {"rev-vdW-DF2": [-62.62, -66.48, -67.31, -68.15], "r²SCAN+rVV10": [-61.69, -65.55, -66.38, -67.22], "optB88-vdW": [-62.61, -66.46, -67.29, -68.13], "RPBE": [-62.39, -66.24, -67.07, -67.91]}, "agreement": "The functionals agree on the sign at 300 °C, where they differ by up to 0.93 eV, or 1% of its mean size.", "by_other_methods": {"about": "Enthalpy at 298 K, partly from measurement. The gases and the solid's free atoms are in each method, in Gaussians, with rev-vdW-DF2's vibrations. The atoms condense by their elements' measured enthalpies of sublimation (CRC Handbook, 2000), and a compound forms from its elements in rev-vdW-DF2. It has no spin–orbit coupling, whose lowering of a heavy atom would put deposition further downhill. No rate or simulation uses it. Against the tabulated enthalpies of 12 reductions of gaseous halides and oxides by H₂, the mean absolute error was 0.46 eV (20% of the mean size) in ωB97M-V, 0.55 (23%) in ωB97M(2) and 0.35 (15%) in CCSD(T). So ωB97M-V missed our pass mark (0.5 eV and 15%). On the 26 reactions by which the slabs' methods were checked, the mean absolute error was 0.72 eV (21% of the mean size) in ωB97M-V, 0.85 (25%) in ωB97M(2) and 0.32 (9.4%) in CCSD(T). On the 3 that burn ligands, the mean absolute error was 1.68 eV (2.7% of the mean size) in ωB97M-V, 1.68 (2.7%) in ωB97M(2) and 0.32 (2.1%) in CCSD(T) (on the 1 that gave a value). No scored case had Rh or Ir.", "enthalpy_at_25_°C_eV": {"CCSD(T)": -67.88, "ωB97M-V": -66.78, "ωB97M(2)": -66.61}}}, "doses": [{"dose": "Rh(acac)(cod)", "sum": "Rh(acac)(cod)(g) → Rh(s) + CCHCHCHC* + 3/2 CCHCHC* + 2 CO(g) + 13/2 H2(g)", "steps": [{"step": "Rh(acac)(cod)(g) → Rh(acac)(cod)*", "rev-vdW-DF2": [-2.69, 0.0, 3.7, 3.6, 3.6], "r²SCAN+rVV10": [-3.38, 0.0, 3.7, 3.6, 3.6], "optB88-vdW": [-2.74, 0.0, 3.7, 3.6, 3.6], "RPBE": [0.5, 0.5, -8.7, -7.8, -7.1]}, {"step": "Rh(acac)(cod)* → Rh(cod)* + acac*", "rev-vdW-DF2": [0.01, 0.35, 10.0, 10.7, 11.2], "r²SCAN+rVV10": [0.12, 0.48, 8.7, 9.6, 10.3], "optB88-vdW": [0.04, 0.36, 9.9, 10.6, 11.1], "RPBE": [-0.37, 0.08, 12.9, 13.1, 13.1], "bonds_at_the_saddle": "Rh–O 3.06 Å", "log10_prefactor": 13.8}, {"step": "Rh(cod)* → Rh(cyclo[CH2CH2CHCHCH2CHCHCH])* + H*", "rev-vdW-DF2": [0.12, 0.98, 3.3, 4.9, 6.0], "r²SCAN+rVV10": [0.09, 0.9, 4.1, 5.5, 6.6], "optB88-vdW": [0.18, 1.06, 2.4, 4.2, 5.4], "RPBE": [0.2, 1.36, -0.8, 1.5, 3.2], "bonds_at_the_saddle": "C–H 1.18 Å", "log10_prefactor": 13.5}, {"step": "Rh(cyclo[CH2CH2CHCHCH2CHCHCH])* → Rh* + cyclo[CH2CH2CHCHCH2CHCHCH]*", "note": "Its top is the highest of several saddles.", "rev-vdW-DF2": [0.19, 1.14, 1.4, 3.3, 4.5], "r²SCAN+rVV10": [-0.02, 1.01, 2.8, 4.4, 5.5], "optB88-vdW": [0.3, 1.21, 0.6, 2.6, 4.0], "RPBE": [1.02, 1.96, -7.3, -4.0, -1.6], "bonds_at_the_saddle": "Rh–C 2.02 Å", "log10_prefactor": 13.3}, {"step": "cyclo[CH2CH2CHCHCH2CHCHCH]* → cyclo[CH2CHCHCHCH2CHCHCH]* + H*", "rev-vdW-DF2": [-0.43, 0.4, 9.9, 10.5, 10.9], "r²SCAN+rVV10": [-0.5, 0.38, 10.1, 10.6, 11.0], "optB88-vdW": [-0.34, 0.5, 8.9, 9.6, 10.2], "RPBE": [-0.25, 0.55, 8.4, 9.2, 9.8], "bonds_at_the_saddle": "C–H 1.48 Å", "log10_prefactor": 14.0}, {"step": "cyclo[CH2CHCHCHCH2CHCHCH]* → cyclo[CCHCH2CHCHCHCH2CH]* + H*", "rev-vdW-DF2": [0.06, 0.55, 8.6, 9.4, 10.0], "r²SCAN+rVV10": [0.03, 0.55, 8.5, 9.3, 9.9], "optB88-vdW": [0.13, 0.62, 7.8, 8.7, 9.4], "RPBE": [0.11, 0.61, 7.9, 8.8, 9.5], "bonds_at_the_saddle": "C–H 1.62 Å", "log10_prefactor": 14.2}, {"step": "cyclo[CCHCH2CHCHCHCH2CH]* → cyclo[CCCH2CHCHCHCH2CH]* + H*", "rev-vdW-DF2": [-0.12, 0.45, 9.4, 10.1, 10.5], "r²SCAN+rVV10": [-0.14, 0.46, 9.3, 10.0, 10.4], "optB88-vdW": [-0.06, 0.51, 8.8, 9.5, 10.1], "RPBE": [-0.08, 0.5, 8.9, 9.6, 10.1], "bonds_at_the_saddle": "C–H 1.57 Å", "log10_prefactor": 14.0}, {"step": "cyclo[CCCH2CHCHCHCH2CH]* → cyclo[CCCH2CHCHCCH2CH]* + H*", "rev-vdW-DF2": [-0.08, 0.58, 8.2, 9.0, 9.6], "r²SCAN+rVV10": [-0.11, 0.59, 8.0, 8.9, 9.5], "optB88-vdW": [0.08, 0.73, 6.6, 7.7, 8.5], "RPBE": [0.13, 0.79, 6.0, 7.2, 8.1], "bonds_at_the_saddle": "C–H 1.52 Å", "log10_prefactor": 14.1}, {"step": "cyclo[CCCH2CHCHCCH2CH]* → cyclo[CCCH2CHCHCCHCH]* + H*", "rev-vdW-DF2": [-0.29, 0.53, 9.0, 9.7, 10.3], "r²SCAN+rVV10": [-0.36, 0.49, 9.4, 10.1, 10.6], "optB88-vdW": [-0.18, 0.66, 7.6, 8.6, 9.3], "RPBE": [-0.19, 0.64, 7.9, 8.8, 9.5], "bonds_at_the_saddle": "C–H 1.49 Å", "log10_prefactor": 14.4}, {"step": "cyclo[CCCH2CHCHCCHCH]* → cyclo[CCCHCHCCHCHCH]* + H*", "rev-vdW-DF2": [-0.32, 0.69, 7.0, 8.1, 8.8], "r²SCAN+rVV10": [-0.42, 0.64, 7.4, 8.4, 9.2], "optB88-vdW": [-0.28, 0.76, 6.1, 7.4, 8.3], "RPBE": [-0.28, 0.75, 6.2, 7.5, 8.3], "bonds_at_the_saddle": "C–H 1.48 Å", "log10_prefactor": 14.1}, {"step": "cyclo[CCCHCHCCHCHCH]* → CCHCHCHCCHCHC*", "rev-vdW-DF2": [-0.56, 0.98, 3.1, 4.8, 6.1], "r²SCAN+rVV10": [-0.74, 0.96, 3.2, 4.9, 6.2], "optB88-vdW": [-0.52, 1.02, 2.5, 4.4, 5.7], "RPBE": [-0.53, 1.0, 2.8, 4.6, 5.9], "bonds_at_the_saddle": "C–C 1.95 Å", "log10_prefactor": 13.4}, {"step": "acac* → CH3C(O)CHC(CH2)O* + H*", "rev-vdW-DF2": [-0.29, 0.39, 10.5, 11.1, 11.4], "r²SCAN+rVV10": [-0.41, 0.32, 11.2, 11.6, 11.9], "optB88-vdW": [-0.25, 0.46, 9.8, 10.4, 10.9], "RPBE": [-0.26, 0.43, 10.1, 10.7, 11.2], "bonds_at_the_saddle": "C–H 1.42 Å", "log10_prefactor": 14.5}, {"step": "CH3C(O)CHC(CH2)O* → CH2C(O)CHC(CH2)O* + H*", "rev-vdW-DF2": [-0.4, 0.26, 10.7, 10.9, 11.1], "r²SCAN+rVV10": [-0.52, 0.2, 11.3, 11.4, 11.6], "optB88-vdW": [-0.29, 0.39, 9.3, 9.8, 10.2], "RPBE": [-0.12, 0.52, 7.9, 8.7, 9.2], "bonds_at_the_saddle": "C–H 1.44 Å", "log10_prefactor": 13.2}, {"step": "CH2C(O)CHC(CH2)O* → CH2C(O)CHC(CH)O* + H*", "rev-vdW-DF2": [0.54, 1.13, 3.2, 5.1, 6.4], "r²SCAN+rVV10": [0.63, 1.24, 2.0, 4.1, 5.5], "optB88-vdW": [0.62, 1.2, 2.4, 4.4, 5.8], "RPBE": [0.38, 0.99, 4.7, 6.3, 7.4], "bonds_at_the_saddle": "C–H 1.58 Å", "log10_prefactor": 15.0}, {"step": "CH2C(O)CHC(CH)O* → CH2C(O)CHCO* + CH*", "rev-vdW-DF2": [-0.68, 0.52, 7.8, 8.7, 9.4], "r²SCAN+rVV10": [-0.86, 0.52, 7.8, 8.7, 9.4], "optB88-vdW": [-0.59, 0.6, 7.0, 8.1, 8.8], "RPBE": [-0.45, 0.65, 6.4, 7.6, 8.4], "bonds_at_the_saddle": "C–C 1.82 Å", "log10_prefactor": 13.3}, {"step": "CCHCHCHCCHCHC* → CCHCHCHC* + CHCHC*", "rev-vdW-DF2": [0.22, 1.32, 0.3, 2.7, 4.4], "r²SCAN+rVV10": [0.16, 1.37, -0.3, 2.2, 4.0], "optB88-vdW": [0.2, 1.28, 0.7, 3.0, 4.7], "RPBE": [0.06, 1.23, 1.3, 3.5, 5.1], "bonds_at_the_saddle": "C–C 2.01 Å", "log10_prefactor": 14.3}, {"step": "CH2C(O)CHCO* → CH2C(CH)O* + CO*", "rev-vdW-DF2": [-0.26, 0.82, 5.4, 6.9, 7.9], "r²SCAN+rVV10": [-0.28, 0.91, 4.4, 6.1, 7.3], "optB88-vdW": [-0.23, 0.81, 5.5, 7.0, 8.0], "RPBE": [-0.44, 0.6, 7.7, 8.8, 9.6], "bonds_at_the_saddle": "C–C 1.83 Å", "log10_prefactor": 14.1}, {"step": "CH2C(CH)O* → CH2C(C)O* + H*", "rev-vdW-DF2": [-0.1, 0.45, 10.3, 10.9, 11.4], "r²SCAN+rVV10": [-0.17, 0.56, 9.1, 10.0, 10.6], "optB88-vdW": [-0.02, 0.47, 10.1, 10.8, 11.3], "RPBE": [-0.04, 0.23, 12.6, 12.9, 13.1], "bonds_at_the_saddle": "C–H 1.55 Å", "log10_prefactor": 14.9}, {"step": "CH2C(C)O* → CH2CO* + C*", "rev-vdW-DF2": [-0.29, 0.55, 8.4, 9.3, 10.0], "r²SCAN+rVV10": [-0.39, 0.65, 7.3, 8.5, 9.3], "optB88-vdW": [-0.27, 0.54, 8.5, 9.4, 10.1], "RPBE": [-0.27, 0.39, 10.1, 10.8, 11.2], "bonds_at_the_saddle": "C–C 1.99 Å", "log10_prefactor": 14.2}, {"step": "CH2CO* → CHCO* + H*", "rev-vdW-DF2": [-0.17, 0.5, 9.6, 10.3, 10.8], "r²SCAN+rVV10": [-0.14, 0.56, 8.9, 9.7, 10.3], "optB88-vdW": [-0.12, 0.55, 9.0, 9.8, 10.4], "RPBE": [-0.26, 0.4, 10.6, 11.2, 11.6], "bonds_at_the_saddle": "C–H 1.54 Å", "log10_prefactor": 14.7}, {"step": "CHCO* → CO* + CH*", "rev-vdW-DF2": [-1.19, 0.24, 11.0, 11.4, 11.7], "r²SCAN+rVV10": [-1.33, 0.2, 11.4, 11.8, 12.0], "optB88-vdW": [-1.13, 0.32, 10.1, 10.7, 11.0], "RPBE": [-1.11, 0.31, 10.2, 10.8, 11.1], "bonds_at_the_saddle": "C–C 1.59 Å", "log10_prefactor": 13.5}, {"step": "CO* → CO(g)", "times": "2", "rev-vdW-DF2": [2.1, 2.1, -5.7, -1.9, 0.7], "r²SCAN+rVV10": [2.3, 2.3, -7.8, -3.7, -0.8], "optB88-vdW": [2.0, 2.0, -4.6, -1.0, 1.5], "RPBE": [1.58, 1.58, -0.2, 2.7, 4.6], "log10_prefactor": 16.6}, {"step": "2 CH* → C2H2*", "times": "1/2", "rev-vdW-DF2": [0.46, 1.14, 0.6, 2.8, 4.3], "r²SCAN+rVV10": [0.57, 1.21, -0.1, 2.1, 3.7], "optB88-vdW": [0.4, 1.13, 0.7, 2.9, 4.4], "RPBE": [0.4, 1.13, 0.8, 2.9, 4.4], "bonds_at_the_saddle": "C–C 2.31 Å", "log10_prefactor": 12.8}, {"step": "C2H2* → CHC* + H*", "times": "1/2", "rev-vdW-DF2": [0.27, 0.97, 4.6, 6.2, 7.3], "r²SCAN+rVV10": [0.17, 0.93, 5.1, 6.6, 7.7], "optB88-vdW": [0.4, 1.09, 3.3, 5.1, 6.4], "RPBE": [0.39, 1.09, 3.3, 5.1, 6.4], "bonds_at_the_saddle": "C–H 1.61 Å", "log10_prefactor": 14.7}, {"step": "CHC* + CH* → CHCHC*", "times": "1/2", "rev-vdW-DF2": [0.07, 1.21, 0.1, 2.3, 3.9], "r²SCAN+rVV10": [0.16, 1.35, -1.4, 1.2, 2.9], "optB88-vdW": [0.0, 1.17, 0.5, 2.7, 4.2], "RPBE": [0.01, 1.19, 0.3, 2.5, 4.1], "bonds_at_the_saddle": "C–C 2.00 Å", "log10_prefactor": 13.0}, {"step": "CHCHC* + CH* → CHCHCHC*", "times": "1/2", "rev-vdW-DF2": [0.0, 0.92, 3.0, 4.7, 5.9], "r²SCAN+rVV10": [0.09, 1.05, 1.6, 3.6, 5.0], "optB88-vdW": [0.0, 0.94, 2.7, 4.5, 5.7], "RPBE": [0.01, 0.95, 2.7, 4.5, 5.7], "bonds_at_the_saddle": "C–C 1.94 Å", "log10_prefactor": 12.8}, {"step": "CHCHCHC* → CCHCHC* + H*", "times": "1/2", "rev-vdW-DF2": [-0.25, 0.33, 10.8, 11.2, 11.5], "r²SCAN+rVV10": [-0.31, 0.3, 11.0, 11.4, 11.7], "optB88-vdW": [-0.21, 0.38, 10.2, 10.7, 11.1], "RPBE": [-0.23, 0.36, 10.4, 10.9, 11.3], "bonds_at_the_saddle": "C–H 1.57 Å", "log10_prefactor": 14.1}, {"step": "CHCHC* + C* → CCHCHC*", "rev-vdW-DF2": [-0.54, 0.99, 2.3, 4.2, 5.5], "r²SCAN+rVV10": [-0.39, 1.15, 0.7, 2.8, 4.3], "optB88-vdW": [-0.56, 1.0, 2.2, 4.1, 5.4], "RPBE": [-0.59, 0.99, 2.4, 4.2, 5.5], "bonds_at_the_saddle": "C–C 2.08 Å", "log10_prefactor": 12.9}, {"step": "2 H* → H2*, with no saddle by assumption", "times": "13/2", "note": "Many starts of H2* fell apart as they relaxed on the learned potential PET-MAD, so the simulation lets it split and rejoin with no saddle, beside any path that has one. DFT didn't test that.", "reaction_energy_eV": {"rev-vdW-DF2": 0.57, "r²SCAN+rVV10": 0.62, "optB88-vdW": 0.53, "RPBE": 0.53}}, {"step": "H2* → H2(g)", "times": "13/2", "rev-vdW-DF2": [0.47, 0.47, 9.4, 10.2, 10.7], "r²SCAN+rVV10": [0.65, 0.65, 7.4, 8.6, 9.3], "optB88-vdW": [0.39, 0.39, 10.3, 10.9, 11.3], "RPBE": [0.22, 0.22, 12.0, 12.3, 12.6], "log10_prefactor": 14.3}, {"step": "Rh* → Rh(s)", "reaction_energy_eV": {"rev-vdW-DF2": -1.55, "r²SCAN+rVV10": -1.62, "optB88-vdW": -1.47, "RPBE": -1.36}}]}, {"dose": "O2", "sum": "CCHCHCHC* + 3/2 CCHCHC* + 63/4 O2(g) → 11 CO2(g) + 3 H2O(g) + 13/2 O*", "steps": [{"step": "O2(g) → O2*", "times": "63/4", "rev-vdW-DF2": [-1.7, 0.0, 5.2, 5.1, 5.1], "r²SCAN+rVV10": [-1.71, 0.0, 5.2, 5.1, 5.1], "optB88-vdW": [-1.73, 0.0, 5.2, 5.1, 5.1], "RPBE": [-0.92, 0.0, 5.2, 5.1, 5.1]}, {"step": "O2* → 2 O*", "times": "63/4", "rev-vdW-DF2": [-2.72, 0.09, 12.3, 12.4, 12.5], "r²SCAN+rVV10": [-2.93, 0.15, 11.6, 11.9, 12.0], "optB88-vdW": [-2.72, 0.08, 12.4, 12.5, 12.6], "RPBE": [-2.58, 0.11, 12.0, 12.2, 12.3], "bonds_at_the_saddle": "O–O 1.65 Å", "log10_prefactor": 13.2}, {"step": "CCHCHCHC* + O* → CCHCHCHCO*", "rev-vdW-DF2": [0.28, 1.66, -4.6, -1.5, 0.6], "r²SCAN+rVV10": [0.32, 1.81, -6.2, -2.8, -0.5], "optB88-vdW": [0.32, 1.68, -4.8, -1.7, 0.5], "RPBE": [0.29, 1.7, -5.0, -1.9, 0.4], "bonds_at_the_saddle": "C–O 1.89 Å", "log10_prefactor": 13.1}, {"step": "CCHCHCHCO* → CHCHCHC* + CO*", "rev-vdW-DF2": [-0.66, 0.7, 6.7, 8.0, 8.8], "r²SCAN+rVV10": [-0.68, 0.77, 6.0, 7.3, 8.3], "optB88-vdW": [-0.6, 0.71, 6.6, 7.9, 8.8], "RPBE": [-0.77, 0.53, 8.6, 9.5, 10.1], "bonds_at_the_saddle": "C–C 1.82 Å", "log10_prefactor": 14.1}, {"step": "CHCHCHC* → CCHCHC* + H*", "values": "as above"}, {"step": "CCHCHC* + O* → CCHCHCO*", "times": "5/2", "rev-vdW-DF2": [0.0, 1.73, -4.7, -1.5, 0.8], "r²SCAN+rVV10": [0.07, 1.94, -6.9, -3.3, -0.8], "optB88-vdW": [-0.02, 1.65, -3.8, -0.8, 1.4], "RPBE": [-0.1, 1.61, -3.4, -0.4, 1.7], "bonds_at_the_saddle": "C–O 1.89 Å", "log10_prefactor": 13.8}, {"step": "CCHCHCO* → CHCHC* + CO*", "times": "5/2", "rev-vdW-DF2": [-0.43, 0.87, 4.9, 6.5, 7.6], "r²SCAN+rVV10": [-0.47, 0.92, 4.3, 6.0, 7.2], "optB88-vdW": [-0.42, 0.87, 4.9, 6.5, 7.6], "RPBE": [-0.56, 0.68, 6.9, 8.1, 9.0], "bonds_at_the_saddle": "C–C 1.80 Å", "log10_prefactor": 14.1}, {"step": "CHCHC* → CCHC* + H*", "times": "5/2", "rev-vdW-DF2": [0.23, 0.75, 6.4, 7.6, 8.4], "r²SCAN+rVV10": [0.19, 0.75, 6.4, 7.6, 8.4], "optB88-vdW": [0.32, 0.84, 5.5, 6.8, 7.8], "RPBE": [0.29, 0.81, 5.8, 7.1, 8.0], "bonds_at_the_saddle": "C–H 1.63 Å", "log10_prefactor": 14.2}, {"step": "CCHC* → CHC* + C*", "times": "5/2", "rev-vdW-DF2": [-0.02, 1.13, 2.1, 4.2, 5.6], "r²SCAN+rVV10": [-0.18, 1.13, 2.2, 4.2, 5.6], "optB88-vdW": [0.04, 1.13, 2.2, 4.2, 5.6], "RPBE": [0.07, 1.18, 1.6, 3.7, 5.2], "bonds_at_the_saddle": "C–C 2.15 Å", "log10_prefactor": 14.1}, {"step": "CHC* → CH* + C*", "times": "5/2", "rev-vdW-DF2": [-0.45, 0.87, 3.6, 5.2, 6.3], "r²SCAN+rVV10": [-0.57, 0.85, 3.9, 5.4, 6.5], "optB88-vdW": [-0.45, 0.86, 3.7, 5.2, 6.3], "RPBE": [-0.42, 0.87, 3.6, 5.1, 6.3], "bonds_at_the_saddle": "C–C 2.29 Å", "log10_prefactor": 12.8}, {"step": "CH* + O* → HCO*", "times": "5/2", "rev-vdW-DF2": [0.4, 1.68, -4.6, -1.5, 0.7], "r²SCAN+rVV10": [0.52, 1.84, -6.3, -2.9, -0.4], "optB88-vdW": [0.36, 1.69, -4.6, -1.5, 0.7], "RPBE": [0.28, 1.66, -4.4, -1.3, 0.9], "bonds_at_the_saddle": "C–O 1.81 Å", "log10_prefactor": 13.3}, {"step": "HCO* → CO* + H*", "times": "5/2", "rev-vdW-DF2": [-1.08, 0.34, 10.3, 10.8, 11.2], "r²SCAN+rVV10": [-1.15, 0.31, 10.7, 11.2, 11.5], "optB88-vdW": [-1.01, 0.39, 9.8, 10.4, 10.9], "RPBE": [-1.15, 0.35, 10.2, 10.8, 11.2], "bonds_at_the_saddle": "C–H 1.19 Å", "log10_prefactor": 13.9}, {"step": "C* + O* → CO*", "times": "5", "rev-vdW-DF2": [-0.96, 1.84, -6.1, -2.7, -0.3], "r²SCAN+rVV10": [-0.79, 2.03, -8.2, -4.4, -1.8], "optB88-vdW": [-1.0, 1.84, -6.1, -2.7, -0.3], "RPBE": [-1.24, 1.8, -5.7, -2.4, 0.0], "bonds_at_the_saddle": "C–O 1.86 Å", "log10_prefactor": 13.5}, {"step": "CO* + O* → CO2*", "times": "11", "rev-vdW-DF2": [0.95, 1.43, -2.1, 0.6, 2.5], "r²SCAN+rVV10": [1.12, 1.54, -3.2, -0.3, 1.7], "optB88-vdW": [0.86, 1.39, -1.6, 1.0, 2.9], "RPBE": [0.38, 1.36, -1.2, 1.3, 3.1], "bonds_at_the_saddle": "O–C 1.78 Å", "log10_prefactor": 13.2}, {"step": "CO2* → CO2(g)", "times": "11", "rev-vdW-DF2": [0.17, 0.17, 12.3, 12.4, 12.5], "r²SCAN+rVV10": [0.27, 0.27, 11.3, 11.6, 11.8], "optB88-vdW": [0.23, 0.23, 11.7, 11.9, 12.1], "RPBE": [-0.11, 0.0, 13.0, 13.1, 13.1], "log10_prefactor": 14.0}, {"step": "H* + O* → OH*", "times": "6", "rev-vdW-DF2": [0.29, 1.29, 0.6, 2.9, 4.5], "r²SCAN+rVV10": [0.29, 1.4, -0.6, 1.9, 3.7], "optB88-vdW": [0.25, 1.3, 0.4, 2.8, 4.4], "RPBE": [0.3, 1.27, 0.8, 3.1, 4.7], "bonds_at_the_saddle": "O–H 1.36 Å", "log10_prefactor": 14.2}, {"step": "2 OH* → H2O* + O*", "times": "3", "rev-vdW-DF2": [-0.26, 0.11, 12.1, 12.2, 12.2], "r²SCAN+rVV10": [-0.11, 0.26, 10.5, 10.9, 11.1], "optB88-vdW": [-0.26, 0.11, 12.1, 12.2, 12.2], "RPBE": [-0.53, 0.0, 13.0, 13.1, 13.1], "bonds_at_the_saddle": "O–H 1.32 Å, H–O 1.14 Å", "log10_prefactor": 13.2}, {"step": "H2O* → H2O(g)", "times": "3", "rev-vdW-DF2": [0.5, 0.5, 10.1, 10.8, 11.3], "r²SCAN+rVV10": [0.64, 0.64, 8.6, 9.6, 10.2], "optB88-vdW": [0.51, 0.51, 10.0, 10.7, 11.2], "RPBE": [0.08, 0.08, 13.0, 13.1, 13.1], "log10_prefactor": 15.2}]}, {"dose": "H2", "sum": "13/2 H2(g) + 13/2 O* → 13/2 H2O(g)", "steps": [{"step": "H2(g) → H2*", "times": "13/2", "rev-vdW-DF2": [-0.47, 0.0, 5.8, 5.7, 5.7], "r²SCAN+rVV10": [-0.65, 0.0, 5.8, 5.7, 5.7], "optB88-vdW": [-0.39, 0.0, 5.8, 5.7, 5.7], "RPBE": [-0.22, 0.0, 5.8, 5.7, 5.7]}, {"step": "H2* → 2 H*", "times": "13/2", "rev-vdW-DF2": [-0.57, 0.02, 13.0, 13.1, 13.1], "r²SCAN+rVV10": [-0.62, 0.01, 13.0, 13.1, 13.1], "optB88-vdW": [-0.53, 0.04, 13.0, 13.1, 13.1], "RPBE": [-0.53, 0.03, 13.0, 13.1, 13.1], "bonds_at_the_saddle": "H–H 1.17 Å", "log10_prefactor": 13.3}, {"step": "H* + O* → OH*", "times": "13", "values": "as above"}, {"step": "2 OH* → H2O* + O*", "times": "13/2", "values": "as above"}, {"step": "H2O* → H2O(g)", "times": "13/2", "values": "as above"}]}]}, "competing_reactions": {"fastest_steps_of_each_reactant_and_ligand": {"Rh(acac)(cod)*": [{"step": "Rh(acac)(cod)* → Rh(cod)* + acac*", "values": "as above"}, {"step": "Rh(acac)(cod)* → Rh(CH3C(O)CHC(CH2)O)(cod)* + H*", "rev-vdW-DF2": [-0.3, 0.44, 9.5, 10.1, 10.5], "r²SCAN+rVV10": [-0.43, 0.38, 10.1, 10.6, 11.0], "optB88-vdW": [-0.22, 0.55, 8.4, 9.2, 9.8], "RPBE": [-0.17, 0.55, 8.3, 9.1, 9.7], "bonds_at_the_saddle": "C–H 1.40 Å", "log10_prefactor": 14.0}, {"step": "Rh(acac)(cod)* → Rh(cyclo[CH2CH2CHCHCH2CHCHCH])(acac)* + H*", "rev-vdW-DF2": [-0.28, 0.74, 6.5, 7.6, 8.4], "r²SCAN+rVV10": [-0.43, 0.71, 6.8, 7.8, 8.6], "optB88-vdW": [-0.13, 0.89, 4.9, 6.2, 7.2], "RPBE": [0.23, 1.06, 3.1, 4.8, 6.0], "bonds_at_the_saddle": "C–H 1.54 Å", "log10_prefactor": 14.1}, {"step": "Rh(acac)(cod)* → Rh(acac)(cod)(g)", "rev-vdW-DF2": [2.69, 2.69, -8.6, -3.6, -0.1], "r²SCAN+rVV10": [3.38, 3.38, -16.0, -9.6, -5.2], "optB88-vdW": [2.74, 2.74, -9.2, -4.1, -0.5], "RPBE": [-0.5, 0.0, 13.0, 13.1, 13.1], "log10_prefactor": 20.0}], "O2*": [{"step": "O2* → 2 O*", "values": "as above"}, {"step": "O2* → O2(g)", "rev-vdW-DF2": [1.7, 1.7, -1.0, 2.1, 4.2], "r²SCAN+rVV10": [1.71, 1.71, -1.1, 2.0, 4.1], "optB88-vdW": [1.73, 1.73, -1.3, 1.8, 3.9], "RPBE": [0.92, 0.92, 7.3, 8.9, 10.0], "log10_prefactor": 17.0}], "H2*": [{"step": "H2* → 2 H*", "values": "as above"}, {"step": "H2* → H2(g)", "values": "as above"}], "acac*": [{"step": "acac* → CH3C(O)CHC(CH2)O* + H*", "values": "as above"}, {"step": "acac* + O* → CH3C(O)CHC(CH2)O* + OH*", "rev-vdW-DF2": [0.0, 1.11, 3.2, 5.0, 6.3], "r²SCAN+rVV10": [-0.12, 1.1, 3.3, 5.1, 6.4], "optB88-vdW": [0.01, 1.17, 2.5, 4.4, 5.8], "RPBE": [0.04, 1.17, 2.6, 4.5, 5.9], "bonds_at_the_saddle": "C–H 1.43 Å, H–O 1.35 Å", "log10_prefactor": 14.8}], "cod*": [{"step": "cod* → cyclo[CH2CH2CHCHCH2CHCHCH]* + H*", "rev-vdW-DF2": [-0.63, 0.23, 11.5, 11.7, 11.9], "r²SCAN+rVV10": [-0.7, 0.22, 11.5, 11.7, 11.9], "optB88-vdW": [-0.54, 0.31, 10.6, 11.0, 11.3], "RPBE": [-0.46, 0.35, 10.1, 10.6, 11.0], "bonds_at_the_saddle": "C–H 1.33 Å", "log10_prefactor": 13.7}, {"step": "cod* + O* → cyclo[CH2CH2CHCHCH2CHCHCH]* + OH*", "rev-vdW-DF2": [-0.34, 1.02, 3.6, 5.3, 6.5], "r²SCAN+rVV10": [-0.41, 1.09, 2.9, 4.7, 6.0], "optB88-vdW": [-0.29, 1.12, 2.6, 4.4, 5.8], "RPBE": [-0.16, 1.18, 1.9, 3.9, 5.3], "bonds_at_the_saddle": "C–H 1.42 Å, H–O 1.44 Å", "log10_prefactor": 14.3}, {"step": "cod* → cod(g)", "rev-vdW-DF2": [2.06, 2.06, -3.5, 0.4, 3.1], "r²SCAN+rVV10": [2.57, 2.57, -9.0, -4.1, -0.8], "optB88-vdW": [1.95, 1.95, -2.3, 1.3, 3.9], "RPBE": [-0.06, 0.0, 13.0, 13.1, 13.1], "log10_prefactor": 18.5}]}, "the_precursor_alone": {"about": "One dose and purge of the precursor on the clean face at 400 °C, in rev-vdW-DF2's simulation.", "gases_given_off_less_taken_up_per_nm2": {"H2(g)": 11, "CO(g)": 3.3, "Rh(acac)(cod)(g)": -1.7}, "left_on_each_nm2": {"CCHCHC*": 2.9, "CCHCHCHC*": 1.4}, "one_of_its_routes": "Rh(acac)(cod)(g) → Rh(s) + CCHCHCHC* + 3/2 CCHCHC* + 2 CO(g) + 13/2 H2(g)", "steps": [{"step": "Rh(acac)(cod)(g) → Rh(acac)(cod)*", "values": "as above"}, {"step": "Rh(acac)(cod)* → Rh(cod)* + acac*", "values": "as above"}, {"step": "Rh(cod)* → Rh(cyclo[CH2CH2CHCHCH2CHCHCH])* + H*", "values": "as above"}, {"step": "Rh(cyclo[CH2CH2CHCHCH2CHCHCH])* → Rh* + cyclo[CH2CH2CHCHCH2CHCHCH]*", "values": "as above"}, {"step": "cyclo[CH2CH2CHCHCH2CHCHCH]* → cyclo[CH2CHCHCHCH2CHCHCH]* + H*", "values": "as above"}, {"step": "cyclo[CH2CHCHCHCH2CHCHCH]* → cyclo[CCHCH2CHCHCHCH2CH]* + H*", "values": "as above"}, {"step": "cyclo[CCHCH2CHCHCHCH2CH]* → cyclo[CCCH2CHCHCHCH2CH]* + H*", "values": "as above"}, {"step": "cyclo[CCCH2CHCHCHCH2CH]* → cyclo[CCCH2CHCHCCH2CH]* + H*", "values": "as above"}, {"step": "cyclo[CCCH2CHCHCCH2CH]* → cyclo[CCCH2CHCHCCHCH]* + H*", "values": "as above"}, {"step": "cyclo[CCCH2CHCHCCHCH]* → cyclo[CCCHCHCCHCHCH]* + H*", "values": "as above"}, {"step": "cyclo[CCCHCHCCHCHCH]* → CCHCHCHCCHCHC*", "values": "as above"}, {"step": "acac* → CH3C(O)CHC(CH2)O* + H*", "values": "as above"}, {"step": "CH3C(O)CHC(CH2)O* → CH2C(O)CHC(CH2)O* + H*", "values": "as above"}, {"step": "CH2C(O)CHC(CH2)O* → CH2C(O)CHC(CH)O* + H*", "values": "as above"}, {"step": "CH2C(O)CHC(CH)O* → CH2C(O)CHCO* + CH*", "values": "as above"}, {"step": "CCHCHCHCCHCHC* → CCHCHCHC* + CHCHC*", "values": "as above"}, {"step": "CH2C(O)CHCO* → CH2C(CH)O* + CO*", "values": "as above"}, {"step": "CH2C(CH)O* → CH2C(C)O* + H*", "values": "as above"}, {"step": "CH2C(C)O* → CH2CO* + C*", "values": "as above"}, {"step": "CH2CO* → CHCO* + H*", "values": "as above"}, {"step": "CHCO* → CO* + CH*", "values": "as above"}, {"step": "CO* → CO(g)", "times": "2", "values": "as above"}, {"step": "2 CH* → C2H2*", "times": "1/2", "values": "as above"}, {"step": "C2H2* → CHC* + H*", "times": "1/2", "values": "as above"}, {"step": "CHC* + CH* → CHCHC*", "times": "1/2", "values": "as above"}, {"step": "CHCHC* + CH* → CHCHCHC*", "times": "1/2", "values": "as above"}, {"step": "CHCHCHC* → CCHCHC* + H*", "times": "1/2", "values": "as above"}, {"step": "CHCHC* + C* → CCHCHC*", "values": "as above"}, {"step": "2 H* → H2*, with no saddle by assumption", "times": "13/2", "values": "as above"}, {"step": "H2* → H2(g)", "times": "13/2", "values": "as above"}, {"step": "Rh* → Rh(s)", "values": "as above"}]}, "by_thermodynamics": {"about": "Each reactant's most favourable overall reaction by itself or with the film, whatever its rate, among the calculated solids and this network's gases, by rev-vdW-DF2's free energy at 300 °C.", "Rh(acac)(cod)": {"reaction": "Rh(acac)(cod)(g) → Rh(s) + 29/4 C(s) + CO2(g) + 19/4 CH4(g)", "electronic energy, and free energy at 200, 300 and 400 °C with each gas at 1 bar, in eV": {"rev-vdW-DF2": [-4.42, -7.87, -8.51, -9.13], "r²SCAN+rVV10": [-4.42, -7.87, -8.51, -9.14], "optB88-vdW": [-4.48, -7.93, -8.57, -9.19], "RPBE": [-4.36, -7.81, -8.45, -9.07]}, "agreement": "The functionals agree on the sign at 300 °C, where they differ by up to 0.12 eV, or 1% of its mean size."}, "O2": {"reaction": "Rh(s) + O2(g) → RhO2(s)", "electronic energy, and free energy at 200, 300 and 400 °C with each gas at 1 bar, in eV": {"rev-vdW-DF2": [-2.83, -1.84, -1.65, -1.45], "r²SCAN+rVV10": [-3.03, -2.04, -1.85, -1.66], "optB88-vdW": [-3.05, -2.07, -1.87, -1.68], "RPBE": [-1.83, -0.85, -0.65, -0.46]}, "agreement": "The functionals agree on the sign at 300 °C, where they differ by up to 1.22 eV, or 81% of its mean size."}, "H2": "none"}, "decomposition_in_the_gas": {"method": "Single points in Gaussian bases in our DFT code, on PBE0-D3(BJ) structures, for the single steps that a search with the learned potential OrbMol-v2 found likeliest. Saddles have transition-state theory's rates, and bonds that break without one a ceiling, from rejoining at every collision. The rates are for 10 Pa of the vapour in 100 Pa of N2, and are forward ones alone, so less is lost where the products rejoin. Surfaces, chains and routes of several steps aren't counted, and can be far faster. Against 5 measured rates of silanes' and aluminium alkyls' eliminations at high pressure, the rates were off by a mean factor of 18.1 in ωB97M-V, 19.8 in PBE0-D3(BJ) and 86.0 in r²SCAN-D4. As free-energy barriers, in ωB97M-V, 8 differences between them of over 0.2 eV (0.68 on average) were 29% off, and 100% had the right sign. So ωB97M-V missed our pass mark (tenfold, with differences under 50% off and 85% right in sign). No transition metal's rate was checked, nor the slowing at low pressure. These rates aren't in the simulation.", "Rh(acac)(cod)": {"fastest_at_400_°C": "Rh(acac)(cod) → Rh(CH3)(cod) + CH3C(O)CHCO", "doubts": ["A cyclic diene can pass its hydrogens to the metal and on to another ligand, or lose them as H2, in several steps, which the total lacks."], "log10 of a ceiling on the calculated channels' forward rate per second at 200, 300 and 400 °C": {"ωB97M-V": [-12.1, -6.2, -2.0], "PBE0-D3(BJ)": [-12.2, -6.2, -2.1], "r²SCAN-D4": [-12.0, -6.1, -1.9], "ωB97M(2)": [-13.1, -7.0, -2.7], "CCSD(T)": [-12.6, -6.6, -2.4]}}, "O2": {"fastest_at_400_°C": "O2 → 2 O", "log10 of a ceiling on the calculated channels' forward rate per second at 200, 300 and 400 °C": {"ωB97M-V": [-48.3, -38.7, -32.0], "PBE0-D3(BJ)": [-49.1, -39.4, -32.5], "r²SCAN-D4": [-51.4, -41.2, -34.1], "ωB97M(2)": [-47.9, -38.4, -31.7], "CCSD(T)": [-45.8, -36.6, -30.2]}}, "H2": {"fastest_at_400_°C": "H2 → 2 H", "log10 of a ceiling on the calculated channels' forward rate per second at 200, 300 and 400 °C": {"ωB97M-V": [-39.8, -31.6, -25.8], "PBE0-D3(BJ)": [-38.0, -30.1, -24.5], "r²SCAN-D4": [-39.4, -31.3, -25.6], "ωB97M(2)": [-39.8, -31.6, -25.8], "CCSD(T)": [-40.2, -31.9, -26.1]}}}}, "simulated_growth": {"about": "Simulated every 25 °C. Growth is the metal's atoms a nm² in the last cycle, and counts from 0.15. It's unlimited, as in chemical vapour deposition, if it's over 30 or if a dose of the precursor by itself still deposits over a quarter as much after 200 to 1,900 s of it, on the shared steps, which lack any traps or routes that this cycle's add. That deposit may then still be changing, by tenfold or more. What one reactant deposits otherwise is named at about that share, and etching is a net loss of the metal. Such rates assume an endless supply of gas. Self-limited growth needn't be saturated, since the cycle may clear the residues that stop a reactant by itself. A window is where growth is self-limited, the metal's share of the deposit is within 9 at.% of the film's, the precursor doesn't go on depositing with its residues, and no foreign solid is named. One is named only if it's favoured at the end of every dose (in unlimited growth, of the precursor's), among the elements and the incomplete set of compounds, nearly all binary, that were calculated. The face also has to hold over one atom a nm² of each of its foreign elements, even if only in whole ligands, so a solid may be favoured within a window too. Of several, the one that gains most for each of its atoms is named, though another may be more stable. Where the cycles swing, and no solid passes that test in all of them, one that passes it in over half of them is named. Wherever growth passed those tests as self-limited, up to five cycles were also run with the precursor's dose 100 times as long, and likewise with that of any co-reactant with Al or Zn. The precursor's part of a deposit is its metal, and that co-reactant's is all the rest. Unless that part was then under 4.5 atoms a nm², or under 7.5 times the usual growth, whole runs followed with the dose 10 and 100 times as long, and one that swings gives its mean. A rise from one length to the next is steep if each usual dose's length adds over 0.15 atoms a nm², and over a quarter of the usual growth. Growth doesn't count as self-limited where that part passes 45 atoms a nm² (80 for the precursor on a metal, with a co-reactant of Si or B, or with one of Al or Zn where the precursor alone deposits under 0.15) with or after a steep rise, even if it then levels off. Where the hundredfold dose gave under 45, but over 13.5 and over 22.5 times the usual growth, a dose 1,000 times as long was run too, which counts only if its own rise is steep. All those runs start from the clean face, which a longer dose can poison sooner, so a rise can be missed. The amounts are given up to 400 °C, and not for the further runs. All four functionals put every checked deposition from a halide, a carbonyl or RuO4 too far uphill, by about half of its enthalpy's mean size, so a lack of growth, or etching, may be false even where they agree.", "doubt": "The precursor's carbon has no sink in the model's main runs, so any that stays shuts the face, and limits the growth by assumption. A lack of deposition by the precursor alone, or a window's upper end, is therefore no sign that it's stable. In the other limit, if its carbon can also become graphite with no barrier, which may be too easy, the precursor alone first goes on depositing at 375 °C in rev-vdW-DF2. Only bare C atoms and chains become graphite, so any other fragments can jam the face, and delay that by over 100 K. RhO2 leaves as fast as its vapour pressure in the model allows at 350 to 400 °C in RPBE. That rate is an upper bound, and the pressure can be several powers of ten off, so any etching, onset or end of growth there is unsure. Up to 400 °C the film is etched as RhO2 in only some functionals (375 to 400 °C in RPBE), so that may be their error. At 375 °C that gas's vapour pressure is about 1e-17 Pa in rev-vdW-DF2, 1e-23 Pa in r²SCAN+rVV10, 1e-18 Pa in optB88-vdW and 1e-5 Pa in RPBE.", "rev-vdW-DF2": {"outcomes": {"50 °C": "no growth of Rh, with solid C favoured", "75 to 125 °C": "no growth of Rh", "150 to 650 °C": "self-limited growth"}, "°C": [100, 150, 200, 250, 300, 350, 400], "Rh in a cycle": [0, 0.99, 1.7, 1.7, 1.7, 1.7, 1.7], "Rh from the precursor alone, with no sink for its carbon": [0, 0, 0, 0, 0, 0, 0], "Rh from the precursor alone, if its residues can form solids, and its carbon graphite, with no barrier": [0, 0, 0, 0, 0, 0, 2.6], "C left in broken ligands by its first dose": [12, 18, 19, 18, 18, 18, 18], "at_125_°C_where_the_cycles_give_no_growth": {"left_on_each_nm2": {"CCHC*": 4.8, "O*": 1.4, "CHCHC*": 0.52, "H*": 0.084}, "most_limiting_step": "CHCHC* → CHC* + CH*, in the dose and purge of H2. Its barrier on the bare face is 1.14 eV. Made ten times faster both ways, it raises the growth a few cycles later from 0.00023 to 0.0025, the most of 52 tried that pile up no residue. Over the last 20 of 200 more cycles the mean growth is 0.0028 with that haste, and 0.00024 without."}}, "r²SCAN+rVV10": {"outcomes": {"50 to 75 °C": "no growth of Rh, with solid C favoured", "100 to 125 °C": "no growth of Rh", "150 to 650 °C": "self-limited growth"}, "°C": [100, 150, 200, 250, 300, 350, 400], "Rh in a cycle": [0, 0.44, 1.5, 1.7, 1.7, 1.7, 1.7], "Rh from the precursor alone, with no sink for its carbon": [0, 0, 0, 0, 0, 0, 0], "Rh from the precursor alone, if its residues can form solids, and its carbon graphite, with no barrier": [0.0059, 0, 0, 0, 0, 0, 2.4], "C left in broken ligands by its first dose": [17, 18, 18, 18, 18, 18, 18], "at_125_°C_where_the_cycles_give_no_growth": {"left_on_each_nm2": {"H*": 4.1, "O*": 2.8, "CCHCHC*": 2.0, "CCHCHCHC*": 1.0}, "most_limiting_step": "CHCHCHC* → CHCHC* + CH*, in the dose and purge of H2. Its barrier on the bare face is 0.96 eV. Made ten times faster both ways, it raises the growth a few cycles later from 2.2e-05 to 0.065, the most of 37 tried that pile up no residue. Over the last 20 of 200 more cycles the mean growth is 0.06 with that haste, and 0.00021 without."}}, "optB88-vdW": {"outcomes": {"50 to 75 °C": "no growth of Rh, with solid C favoured", "100 to 125 °C": "no growth of Rh", "150 to 650 °C": "self-limited growth"}, "°C": [100, 150, 200, 250, 300, 350, 400], "Rh in a cycle": [0.013, 0.98, 2.0, 1.9, 1.9, 1.8, 1.7], "Rh from the precursor alone, with no sink for its carbon": [0.018, 0, 0, 0, 0, 0, 0], "Rh from the precursor alone, if its residues can form solids, and its carbon graphite, with no barrier": [0.021, 0, 0, 0, 0, 0, 0], "C left in broken ligands by its first dose": [14, 17, 22, 21, 20, 20, 19], "at_125_°C_where_the_cycles_give_no_growth": {"left_on_each_nm2": {"CCHC*": 3.2, "O*": 2.6, "CHCHC*": 1.1, "CCHCHCHCCHCHC*": 0.27}, "most_limiting_step": "CCHCHCHCCHCHC* → CCHCHCHC* + CHCHC*, in the dose and purge of O2. Its barrier on the bare face is 1.28 eV. Made ten times faster both ways, it raises the growth a few cycles later from 0.077 to 0.57, the most of 51 tried that pile up no residue. Over the last 20 of 200 more cycles the mean growth is 0.57 with that haste, and 0.077 without."}}, "RPBE": {"outcomes": {"50 to 350 °C": "no growth of Rh", "375 to 650 °C": "etching"}, "°C": [100, 150, 200, 250, 300, 350, 400], "Rh in a cycle": [0, 0, 0, 0, 0, -0.073, -1.5], "Rh from the precursor alone, with no sink for its carbon": [0, 0, 0, 0, 0, 0, 0], "Rh from the precursor alone, if its residues can form solids, and its carbon graphite, with no barrier": [0, 0, 0, 0, 0, 0, 0], "C left in broken ligands by its first dose": [0, 0, 0, 0, 0, 0, 0], "at_350_°C_where_the_cycles_give_no_growth": {"left_on_each_nm2": {}}}, "rev-vdW-DF2, if every adsorbate crowds every other": {"50 to 150 °C": "no growth of Rh, with solid C favoured", "175 to 350 °C": "self-limited growth, with solid C favoured", "375 to 650 °C": "self-limited growth"}}, "one_simulated_cycle": {"about": "Cycle 3 of rev-vdW-DF2's simulation at 275 °C, on each nm². Only the largest amounts are given.", "doses": [{"dose": "Rh(acac)(cod)", "gases_given_off_less_taken_up": {"H2(g)": 11, "CO(g)": 3.3, "Rh(acac)(cod)(g)": -1.7}, "left_after_its_purge": {"CCHCHC*": 2.7, "CCHCHCHC*": 1.5}}, {"dose": "O2", "gases_given_off_less_taken_up": {"O2(g)": -27, "CO2(g)": 18, "H2O(g)": 4.2, "H2(g)": 0.77}, "left_after_its_purge": {"O*": 13}}, {"dose": "H2", "gases_given_off_less_taken_up": {"H2(g)": -13, "H2O(g)": 13}, "left_after_its_purge": {}}]}, "simulated_window_up_to_400_°C": {"rev-vdW-DF2": "150 to 400 °C", "r²SCAN+rVV10": "150 to 400 °C", "optB88-vdW": "150 to 400 °C", "RPBE": "none", "agreement": "The functionals disagree on whether there is one.", "rev-vdW-DF2, if every adsorbate crowds every other": "375 to 400 °C", "rev-vdW-DF2, if the steps whose tops weren't found have no barrier": "150 to 400 °C", "what the precursor's own deposition leaves of each window if its carbon can also become graphite with no barrier": {"rev-vdW-DF2": "150 to 350 °C", "r²SCAN+rVV10": "150 to 375 °C", "optB88-vdW": "150 to 400 °C"}, "caveat": "Within rev-vdW-DF2's window, a long dose of the precursor by itself favours solid C. It might go on decomposing on that solid, which the model can't show, so a real window may end far lower.", "solids_within_a_cycle": "At 275 °C rev-vdW-DF2 favours solid C after Rh(acac)(cod), by 0.79 eV an atom; and RhO2 after O2, by 0.39 eV an atom. The model keeps such atoms on top, for another dose to remove, so a real film may be less pure, or that solid."}}